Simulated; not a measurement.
{"formula": "Cs3PdCl5", "space_group": "P4/mbm", "property": "effective masses", "method": {"name": "r²SCAN+rVV10 without spin–orbit coupling or phonons, as the bare bands' conductivity masses, averaged over each edge's carriers at 300 K", "program": "The DFT code and BoltzTraP2 26.3.1"}, "notes": ["A carrier's mass is the harmonic mean over directions.", "The distance to the next band is the least at one k-point, among the states within 0.1 eV of the edge.", "Spin–orbit coupling splits a degenerate valence top, and can make the holes' density-of-states mass lighter.", "Values are capped at 50 mₑ. A heavier mass is only rough, and the interpolation's noise can make it far too light.", "The remaining notes are on the crystal's structure and ground state.", "In our tests on compounds of Rh, Ir, Pd, Pt or Au with oxygen or a halogen, the gap in r²SCAN+rVV10 was typically 30 to 50% narrower than HSE06's, which may itself be too wide."], "caution": "Some of these results are doubtful; see the notes after them.", "structure": {"cell": {"a": 8.893, "c": 7.716}, "sites": [["Cs", "2a", 0, 0, 0], ["Cs", "4h", 0.1654, 0.6654, 0.5], ["Pd", "2d", 0, 0.5, 0], ["Cl", "2b", 0, 0, 0.5], ["Cl", "8k", 0.3671, 0.8671, 0.2065]], "relaxed_in": "r²SCAN+rVV10", "starting_structure": "a calculated one from the Alexandria database"}, "values": {"electron_mass_mₑ": 20, "electron_masses_by_direction_mₑ": {"in the ab plane": "over 50", "along c": 7.7}, "electron_density_of_states_mass_mₑ": 18, "effective_density_of_conduction_states_at_300_K_per_cm3": 2e+21, "conduction_bottom_at": "R", "distance_to_the_next_conduction_band_eV": 0.0, "hole_mass_mₑ": 12, "hole_masses_by_direction_mₑ": {"in the ab plane": 14, "along c": 10}, "hole_density_of_states_mass_mₑ": 16, "effective_density_of_valence_states_at_300_K_per_cm3": 1.6e+21, "valence_top_at": "M", "distance_to_the_next_valence_band_eV": 0.0}, "ground_state": {"method": "r²SCAN+rVV10", "program": "dft", "energy_above_hull_meV_per_atom": 12, "magnetic_order": "none"}, "notes_on_the_results": {"notes": ["Electrons, whose edge lies at R: 87 mₑ in the ab plane and 7.65 along c, with a harmonic mean of 19.5. Their density-of-states mass, with all bands and valleys, is 18.3 mₑ. Two bands meet at the edge, to within 5 meV.", "Two bands meet at the valence top, to within 5 meV."], "on_the_method": {"known_error": "We have no test on bands as narrow as its electrons' and holes', whose masses depend strongly on the functional, and whose real carriers often hop as small polarons."}}, "run_times": {"this_property": ["r²SCAN+rVV10 single point with band energies, 4 runs (18 atoms, 3×3×3 k-mesh): from 5 s (bands at 18 k-points) to 58 s (bands at 320 k-points) on 16 vCPUs, summing to 99 s.", "r²SCAN+rVV10 single point with band energies, 2 runs (18 atoms, 3×3×3 k-mesh): 9 s (bands at 1 k-point) and 10 s (bands at 7 k-points) on 4 vCPUs (AMD EPYC).", "BoltzTraP2, band interpolation and Boltzmann transport (18 atoms, 13 bands, 97 irreducible k-points): 4 s on 4 vCPUs (Intel Xeon).", "Together these used 28 vCPU-minutes."]}}